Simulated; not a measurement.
{"formula": "Sr2WO5", "space_group": "Pnma", "property": "thermal expansion", "method": {"name": "harmonic phonons by finite displacements in r²SCAN", "program": "Our DFT code for the forces and phonopy 4.13 for the interpolation, with our own scripts for the force constants and sums", "known_error": "In our tests of r²SCAN, 11 of 136 crystals with a measured structure had an imaginary mode, and in 7 crystals whose lowest mode was at 20i to 73i cm⁻¹, VASP's lay within 9 cm⁻¹ of it."}, "notes": ["Wavevectors q are in the reciprocal axes of the conventional cell.", "The values leave out spin–orbit coupling.", "The remaining notes are on the crystal's structure and ground state.", "A real form can lie above another if it is made at high pressure or temperature. DFT can also misrank two forms, as r²SCAN puts rutile above anatase, and hcp Co above bcc.", "In a wide-gap oxide of Ti, V, Nb, Ta, Mo or W, the gap in r²SCAN is typically 0 to 15% below the measured edge of absorption, by our tests."], "caution": "Some of these results are doubtful; see the notes after them.", "values": {"mean_linear_expansion_at_300_K_1e-6_per_K": null}, "structure": {"cell": {"a": 7.21, "b": 5.548, "c": 10.946}, "sites": [["Sr", "4c", 0.021, 0.25, 0.2166], ["Sr", "4c", 0.3173, 0.25, 0.9149], ["W", "4c", 0.3124, 0.25, 0.5644], ["O", "4a", 0, 0, 0], ["O", "4c", 0.227, 0.25, 0.3955], ["O", "4c", 0.4594, 0.25, 0.7042], ["O", "8d", 0.1605, 0.002, 0.61]], "relaxed_in": "r²SCAN", "starting_structure": "a calculated one from the Materials Project"}, "ground_state": {"method": "r²SCAN", "program": "our DFT code", "energy_above_hull_meV_per_atom": 13, "magnetic_order": "none"}, "notes_on_the_results": {"notes": ["No expansion was calculated, since the quasi-harmonic approximation needs every phonon to be real.", "There are imaginary modes at 4 of the 8 wavevectors that were calculated. The lowest calculated mode is 89i cm⁻¹ at q = (1/2, 0, 1/2). It has 98% of its kinetic energy on O. O moves furthest. So the crystal would distort at 0 K, unless zero-point motion prevents it. Heat can make such a structure stable, which harmonic phonons can't show.", "The remaining notes are on the crystal's structure and ground state.", "The crystal lies 13 meV per atom above another structure of this formula, one from our own calculations in space group C2/m."]}, "run_times": {"this_property": ["Our DFT code, r²SCAN single point (32 atoms, 32 k-points): 23 s on 4 vCPUs (AMD EPYC).", "Our DFT code, r²SCAN single point, 130 runs: from 12 s (32 atoms, 32 k-points) to 35 s (64 atoms, 16 k-points) on 16 vCPUs (AMD EPYC), summing to 53 min.", "Our DFT code, r²SCAN DFPT permittivity and Born charges with their ground state (32 atoms, 24 k-points, further k-points of its own for the field's response): 28 s on 16 vCPUs (AMD EPYC).", "phonopy, phonon spectrum and thermal properties from given force constants (32 atoms): 7 s on 4 vCPUs (AMD EPYC).", "phonopy, phonon density of states from given force constants (32 atoms): 2 s on 4 vCPUs (AMD EPYC).", "Together these used 14 vCPU-hours."]}}